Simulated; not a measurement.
{"formula": "C24H26N8", "space_group": "P-1", "property": "Bader charges", "method": {"name": "r²SCAN+rVV10, with Bader's analysis of the density", "program": "our DFT code", "known_error": "In our tests on over 100 crystals, our DFT code's and VASP's mean charges of an element differed by 0.01 e in the median, and by about 0.3 e at most, in perchlorates, where our DFT code's match a calculation with all the electrons."}, "notes": ["Sites are numbered by element in the order of the structure's list, and are given only where an element's atoms differ by 0.05 e or more.", "A Bader charge is not an oxidation state: in a salt it's usually smaller, and in an alloy it also counts how the atoms share the space.", "Our own script averages the atoms' charges, and gives any maximum of the density on a bond between two like atoms of a non-metal or metalloid to those atoms.", "The remaining notes are on the crystal's structure and ground state.", "In a crystal of molecules, the gap in r²SCAN+rVV10 was typically 35 to 45% narrower than by G₀W₀ in our tests."], "structure": {"cell": {"a": 7.771, "b": 8.33, "c": 8.688, "alpha": 113.69, "beta": 97.21, "gamma": 89.38}, "sites": [["C", "2i", 0.0666, 0.2215, 0.2403], ["C", "2i", 0.1195, 0.6827, 0.5072], ["C", "2i", 0.1057, 0.1824, 0.9472], ["C", "2i", 0.1827, 0.6625, 0.6582], ["C", "2i", 0.1697, 0.1626, 0.096], ["C", "2i", 0.2179, 0.6372, 0.3588], ["C", "2i", 0.2045, 0.1268, 0.8141], ["C", "2i", 0.3376, 0.789, 0.3728], ["C", "2i", 0.3556, 0.5889, 0.6822], ["C", "2i", 0.3621, 0.0535, 0.8337], ["C", "2i", 0.3904, 0.5629, 0.8464], ["C", "2i", 0.4158, 0.0382, 0.9866], ["H", "2i", -0.0191, 0.2392, 0.9383], ["H", "2i", 0.1223, 0.6009, 0.2454], ["H", "2i", 0.1585, 0.1429, 0.698], ["H", "2i", 0.2666, 0.9087, 0.3951], ["H", "2i", 0.294, 0.5222, 0.3448], ["H", "2i", 0.3059, 0.4573, 0.8427], ["H", "2i", 0.3637, 0.4645, 0.5729], ["H", "2i", 0.3924, 0.7546, 0.2546], ["H", "2i", 0.3661, 0.6814, 0.9544], ["H", "2i", 0.446, 0.8166, 0.4742], ["H", "2i", 0.4452, 0.0089, 0.7351], ["H", "2i", 0.4555, 0.6783, 0.6768], ["H", "2i", 0.525, 0.5299, 0.8675], ["N", "2i", 0.0372, 0.2557, 0.5092], ["N", "2i", 0.0863, 0.7102, 0.7828], ["N", "2i", 0.1328, 0.2056, 0.3825], ["N", "2i", 0.3215, 0.0918, 0.1153]], "relaxed_in": "r²SCAN+rVV10", "starting_structure": "a measured one from the Crystallography Open Database"}, "values": {"mean_charges_e": {"C": 0.28, "H": 0.05, "N": -0.98}, "charges_of_unlike_sites_e": {"C1": 1.12, "C2": 0.55, "C3": -0.04, "C4": 0.62, "C5": 0.58, "C6": 0.03, "C7": -0.04, "C8": -0.03, "C9": 0.0, "C10": -0.04, "C11": 0.0, "C12": 0.57, "H1": 0.09, "H2": 0.03, "H3": 0.13, "H4": 0.05, "H5": 0.02, "H6": 0.02, "H7": 0.04, "H8": 0.02, "H9": 0.02, "H10": 0.01, "H11": 0.1, "H12": 0.05, "H13": 0.01, "N1": -0.69, "N2": -1.28, "N3": -0.67, "N4": -1.28}, "mean_basin_volumes_Å3": {"C": 8.9, "H": 6.5, "N": 14.9}}, "ground_state": {"method": "r²SCAN+rVV10", "program": "our DFT code", "energy_above_hull_meV_per_atom": 210, "magnetic_order": "none"}, "notes_on_the_results": {"notes": ["The remaining notes are on the crystal's structure and ground state.", "Its volume ends 10% smaller than in the measured structure from which it began. The calculation leaves out thermal and zero-point expansion."]}, "run_times": {"this_property": ["Our DFT code, r²SCAN+rVV10 single point with Bader charges (58 atoms, 96 k-points): 40 s on 16 vCPUs (AMD EPYC)."]}}